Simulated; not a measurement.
{"formula": "Sc5RhAl4", "space_group": "P4/mmm", "property": "plasma frequency and Fermi velocity", "method": {"name": "r²SCAN", "program": "The DFT code and BoltzTraP2 26.3.1", "known_error": "In our tests on 28 metals, its plasma frequencies missed the measured ones by 13% in the median and were mostly too high, most of all in the magnets Fe and FeSn, at 1.7 and 2.6 times the measured."}, "notes": ["BoltzTraP2 interpolated the bands from 759 irreducible k-points. The sums over the Fermi surface are at 300 K, without spin–orbit coupling. The plasma frequency is Drude's, unscreened. All electrons are taken to have one mean free path λ, which isn't calculated. Correlations that make electrons heavier are left out."], "values": {"plasma_frequency_eV": 3.41, "rms_fermi_velocity_1e5_m_per_s": 4.47, "resistivity_times_mean_free_path_1e-16_ohm_m2": 20.2, "lowest_plasma_frequency_eV": 2.62, "highest_plasma_frequency_eV": 3.75, "resistivity_times_mean_free_path_along_best_axis_1e-16_ohm_m2": 16.8, "resistivity_times_mean_free_path_along_worst_axis_1e-16_ohm_m2": 33.7}, "structure": {"cell": {"a": 3.342, "c": 16.707}, "sites": [["Sc", "1a", 0, 0, 0], ["Sc", "2g", 0, 0, 0.205], ["Sc", "2g", 0, 0, 0.4097], ["Rh", "1d", 0.5, 0.5, 0.5], ["Al", "2h", 0.5, 0.5, 0.1025], ["Al", "2h", 0.5, 0.5, 0.3076]], "relaxed_in": "r²SCAN", "starting_structure": "a calculated one from the Alexandria database"}, "ground_state": {"method": "r²SCAN", "program": "dft", "energy_above_hull_meV_per_atom": 26, "magnetic_order": "none"}, "notes_on_the_results": {"notes": ["The plasma frequency is 3.75 eV in the ab plane and 2.62 along c, with a root mean square of 3.41. On their own k-mesh, these sums have 0.42 states per eV and atom at the Fermi level.", "The resistivity times λ is 16.8 × 10⁻¹⁶ Ω m² in the ab plane and 33.7 along c, with a harmonic mean of 20.2."]}, "run_times": {"this_property": ["r²SCAN single point with band energies (10 atoms, 288 k-points, bands at 56 k-points): 16 s on 4 vCPUs (AMD EPYC).", "r²SCAN single point with band energies, 6 runs (10 atoms, 288 k-points): from 9 s (bands at 128 k-points) to 18 s (bands at 759 k-points) on 16 vCPUs (AMD EPYC), summing to 85 s.", "BoltzTraP2, band interpolation and Boltzmann transport, 4 runs (10 atoms, 7 bands): from 4 s (56 irreducible k-points) to 7 s (759 irreducible k-points) on 4 vCPUs (AMD EPYC), summing to 21 s.", "Together these used 25 vCPU-minutes."]}}